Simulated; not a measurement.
{"material": "amorphous SiO₂/largely crystalline HfO₂ with an oxide layer of 75% Ca and 25% La", "family": "dipole layers between amorphous silica and largely crystalline hafnia", "design": {"dopant": "La", "codopant": "Ca", "share": 75}, "added_cations_1e14_per_cm2": {"Ca": 5.44, "La": 1.81}, "method": "Learned potentials made this structure. NEP89 quenched the two films, and PET-MAD relaxed them, and then, with every mass set to 25 u, melted the middle of the stack at 5000 K, held it at 3200 K for 4.5 ps, cooled it to 1400 K in 9 ps and then to 100 K, and relaxed it. r²SCAN at 500 eV (PAW, Γ point, dipole correction) then relaxed it for up to 12 steps, towards 0.12 eV/Å. Atoms tagged 0 stayed where the potentials put them, and those tagged 2 moved as one body. The undoped stacks' and crystalline oxides' values were calculated beforehand in the DFT code, with the same PAW files. A threshold shift is the vacuum step of a blank, which is the same stack with a layer of HfO₂, less this stack's.", "check_against_measurements": "This method missed its check: for six elements, differences between mean shifts were 0.32 V off, where 0.25 was allowed and predicting no change gives 0.44. That supports a large change's direction, and not its size. The other quantities are unchecked. No measured shift was compared for Ca.", "limits": "There is no silicon channel, gate metal or fixed charge, and the layer was put at the interface by hand. The potentials have no explicit long-range electrostatics. PET-MAD's energies favour large dipoles more than r²SCAN's do, so it probably exaggerates differences between layers. The slab's free faces can set its gap. The melt's height is fixed by an assumed volume for each oxide, which the added thickness mostly repeats.", "note": "This is one small glass. Its step scatters from glass to glass by 0.6 to 1.2 V, depending on the layer, so only the mean of many is a prediction. A state's shares are as the DFT code divides it among the atoms, and another division would give other shares.", "zero_of_the_shifts": "The blank only adds HfO₂ to HfO₂, which should shift nothing, yet its vacuum step lies 0.26 ± 0.05 V from that of the stack with no layer, for an unknown cause. So the zero of these shifts is unsure by about that much, and those from the blank were mostly more negative than the measured ones.", "threshold_shift_of_all_cells_V": {"mean": -0.811, "standard_error": 0.077, "cells": 128, "mean_from_the_stack_with_no_layer": -0.547}, "r2SCAN": {"vacuum_step_hafnia_less_silica_eV": -1.302, "slab_gap_eV": 3.688, "highest_filled_state_shares": {"O": 0.94, "Si": 0.02, "Hf": 0.0, "Ca": 0.03, "La": 0.0}, "lowest_empty_state_shares": {"O": 0.5, "Si": 0.02, "Hf": 0.34, "Ca": 0.09, "La": 0.04}, "threshold_shift_V": -0.358, "largest_force_left_eV_per_angstrom": 0.088, "dopants": {"Ca": {"effective_coordination_number": 4.33, "oxygen_bond_angstrom": 2.313, "share_of_its_oxygens_on_Si": 0.48, "share_of_its_oxygens_on_Hf": 0.57}, "La": {"effective_coordination_number": 5.82, "oxygen_bond_angstrom": 2.44, "share_of_its_oxygens_on_Si": 0.08, "share_of_its_oxygens_on_Hf": 0.92}}, "Si_O_Si_bridges": 42, "oxygens_on_one_Si": 12, "O_O_bonds": 0}, "structure_from_the_learned_potentials": {"cell_angstrom": [10.5, 10.5, 29.0], "elements": "O O O O O O Si O O O O Si O Si O O O O O O Si Si O O O Si O O Si Si O O Si O O O Si Si O O O Si O Si O Si O O O O O Si Si Si O O Si Si O Si O Si O Si O O O Si O O O Si O Hf Hf O O Hf O Hf Hf O O Hf O O Hf O O O O O Hf Hf Hf O O O O O O Hf O Hf O O O Hf O Hf O Hf Hf Hf O O Hf O O O O O O Hf O O O O O O O O Hf O O O Hf Hf O O Hf Hf O O Ca O Ca Ca O Ca O Ca O La O O O O Ca O La", "tags": "01110010100100101010101110010100001011001011010001100111001001001101110112221122112222222111111122212222122211122111112121111222112112212122211111111111111111111", "positions_angstrom": [[5.513, 0.102, 5.614], [9.446, 0.767, 9.906], [0.207, 6.205, 12.35], [6.398, 7.107, 10.318], [1.048, 9.253, 6.378], [4.401, 6.578, 8.503], [4.344, 3.649, 9.745], [0.268, 1.223, 5.573], [4.757, 2.447, 10.761], [9.171, 1.807, 7.56], [7.974, 6.078, 5.445], [5.059, 2.247, 12.358], [6.774, 4.021, 6.424], [9.333, 6.546, 8.187], [7.922, 0.551, 12.13], [2.059, 8.61, 8.692], [8.355, 8.936, 10.558], [5.366, 3.629, 8.505], [9.501, 6.557, 9.801], [2.837, 3.448, 9.065], [5.186, 7.647, 9.417], [8.251, 4.642, 6.224], [8.799, 3.856, 16.021], [9.029, 4.399, 11.21], [7.443, 2.362, 18.091], [6.03, 10.327, 8.629], [4.247, 4.987, 6.461], [6.679, 0.327, 10.006], [10.263, 1.562, 8.712], [2.537, 8.224, 10.189], [8.074, 7.434, 7.632], [4.642, 2.486, 6.206], [9.298, 1.867, 5.939], [9.106, 3.44, 5.502], [0.053, 10.254, 12.58], [2.879, 0.58, 6.113], [6.661, 10.317, 12.964], [2.86, 5.474, 11.496], [4.71, 0.629, 8.088], [7.489, 8.835, 5.518], [5.314, 0.644, 12.613], [4.408, 0.924, 6.498], [2.224, 6.693, 10.6], [1.458, 0.184, 11.872], [7.22, 0.104, 7.575], [7.95, 5.296, 16.196], [5.75, 8.758, 8.391], [9.016, 5.047, 7.613], [2.831, 7.26, 6.557], [1.667, 1.564, 11.002], [1.929, 9.373, 11.111], [1.318, 0.357, 6.494], [1.547, 7.996, 7.284], [1.678, 3.016, 10.182], [6.555, 8.739, 12.447], [1.858, 4.091, 11.416], [7.268, 7.373, 6.199], [4.265, 6.544, 6.881], [8.234, 6.776, 12.139], [5.257, 3.793, 6.892], [1.049, 0.831, 8.031], [7.405, 7.858, 11.33], [5.643, 7.14, 6.238], [7.098, 10.354, 5.963], [4.216, 4.973, 10.688], [4.14, 8.406, 10.375], [0.276, 7.023, 7.567], [8.188, 0.03, 10.584], [8.696, 6.731, 16.081], [0.3, 2.946, 9.357], [8.124, 0.929, 5.301], [9.486, 5.902, 11.364], [5.104, 2.799, 16.367], [0.432, 1.918, 23.268], [0.433, 7.173, 23.266], [5.685, 3.071, 23.69], [2.186, 10.014, 20.049], [5.704, 3.585, 18.047], [9.186, 8.322, 23.691], [9.184, 9.758, 22.162], [0.484, 0.732, 19.433], [9.082, 10.01, 19.903], [2.178, 8.32, 23.692], [7.432, 7.174, 23.271], [7.432, 0.669, 21.682], [3.932, 0.668, 21.68], [2.183, 4.507, 22.169], [5.683, 8.322, 23.699], [9.183, 5.88, 23.64], [5.254, 2.248, 19.421], [7.534, 4.96, 17.847], [4.271, 7.736, 18.996], [5.639, 8.938, 18.236], [0.736, 10.125, 14.486], [7.519, 0.84, 19.54], [1.927, 6.894, 18.698], [7.436, 3.395, 21.875], [3.933, 5.92, 21.684], [0.436, 5.911, 21.687], [5.741, 10.117, 20.038], [0.434, 3.386, 21.877], [3.932, 7.171, 23.271], [5.68, 0.631, 23.636], [2.182, 9.756, 22.161], [3.997, 4.747, 17.914], [0.433, 8.635, 21.868], [2.185, 5.878, 23.641], [5.684, 4.511, 22.165], [7.236, 10.257, 17.81], [3.776, 0.894, 19.61], [9.432, 7.122, 19.317], [5.682, 9.759, 22.167], [9.186, 4.509, 22.168], [7.617, 6.122, 19.62], [1.352, 8.442, 15.26], [7.071, 7.62, 18.527], [1.851, 2.679, 13.817], [4.117, 10.468, 17.869], [2.181, 3.068, 23.698], [9.306, 1.998, 19.819], [3.933, 3.394, 21.88], [0.541, 9.892, 17.93], [2.179, 4.744, 20.115], [3.756, 5.901, 19.499], [9.1, 4.68, 20.054], [9.182, 0.628, 23.635], [3.934, 8.642, 21.882], [0.432, 0.661, 21.683], [1.362, 1.44, 15.415], [10.432, 2.073, 17.554], [7.432, 5.921, 21.687], [3.758, 2.728, 13.201], [0.488, 5.857, 19.528], [9.183, 3.07, 23.695], [5.681, 5.88, 23.639], [5.279, 8.646, 16.311], [7.433, 1.925, 23.264], [9.162, 3.422, 18.394], [7.432, 8.642, 21.88], [2.181, 0.626, 23.633], [3.932, 1.921, 23.265], [9.869, 2.054, 15.643], [2.146, 1.934, 19.127], [5.752, 5.07, 19.904], [8.41, 2.917, 12.482], [0.247, 4.668, 17.986], [1.282, 6.272, 14.172], [5.659, 0.623, 16.088], [6.586, 5.436, 15.353], [4.774, 4.302, 14.554], [2.123, 4.098, 15.099], [2.106, 3.447, 17.371], [3.19, 5.805, 13.019], [2.471, 8.744, 17.501], [6.243, 3.108, 13.005], [9.526, 0.139, 15.411], [2.258, 0.504, 13.274], [6.907, 10.174, 14.516], [6.717, 7.772, 14.823], [10.306, 2.696, 13.769], [9.083, 8.716, 17.614]]}, "structure_after_r2SCAN": {"cell_angstrom": [10.5, 10.5, 29.0], "elements": "O O O O O O Si O O O O Si O Si O O O O O O Si Si O O O Si O O Si Si O O Si O O O Si Si O O O Si O Si O Si O O O O O Si Si Si O O Si Si O Si O Si O Si O O O Si O O O Si O Hf Hf O O Hf O Hf Hf O O Hf O O Hf O O O O O Hf Hf Hf O O O O O O Hf O Hf O O O Hf O Hf O Hf Hf Hf O O Hf O O O O O O Hf O O O O O O O O Hf O O O Hf Hf O O Hf Hf O O Ca O Ca Ca O Ca O Ca O La O O O O Ca O La", "tags": "01110010100100101010101110010100001011001011010001100111001001001101110112221122112222222111111122212222122211122111112121111222112112212122211111111111111111111", "positions_angstrom": [[5.513, 0.102, 5.614], [9.412, 0.795, 9.901], [0.22, 6.199, 12.279], [6.372, 7.114, 10.343], [1.048, 9.253, 6.378], [4.401, 6.578, 8.503], [4.336, 3.658, 9.739], [0.268, 1.223, 5.573], [4.74, 2.46, 10.754], [9.171, 1.807, 7.56], [7.974, 6.078, 5.445], [4.991, 2.275, 12.355], [6.774, 4.021, 6.424], [9.333, 6.546, 8.187], [7.852, 0.576, 12.131], [2.059, 8.61, 8.692], [8.324, 8.952, 10.576], [5.366, 3.629, 8.505], [9.509, 6.623, 9.784], [2.837, 3.448, 9.065], [5.177, 7.652, 9.42], [8.251, 4.642, 6.224], [8.666, 4.311, 15.809], [9.011, 4.45, 11.086], [7.249, 2.899, 17.918], [6.03, 10.327, 8.629], [4.247, 4.987, 6.461], [6.664, 0.342, 10.004], [10.263, 1.562, 8.712], [2.52, 8.228, 10.189], [8.074, 7.434, 7.632], [4.642, 2.486, 6.206], [9.298, 1.867, 5.939], [9.106, 3.44, 5.502], [-0.055, 10.388, 12.398], [2.879, 0.58, 6.113], [6.586, 10.359, 12.949], [2.807, 5.491, 11.456], [4.71, 0.629, 8.088], [7.489, 8.835, 5.518], [5.22, 0.666, 12.595], [4.408, 0.924, 6.498], [2.189, 6.684, 10.53], [1.421, 0.224, 11.791], [7.22, 0.104, 7.575], [7.778, 5.713, 15.993], [5.75, 8.758, 8.391], [9.016, 5.047, 7.613], [2.831, 7.26, 6.557], [1.694, 1.524, 10.834], [1.923, 9.342, 11.17], [1.318, 0.357, 6.494], [1.547, 7.996, 7.284], [1.666, 3.012, 10.132], [6.516, 8.77, 12.454], [1.836, 4.064, 11.408], [7.268, 7.373, 6.199], [4.265, 6.544, 6.881], [8.242, 6.788, 12.113], [5.257, 3.793, 6.892], [1.049, 0.831, 8.031], [7.38, 7.873, 11.354], [5.643, 7.14, 6.238], [7.098, 10.354, 5.963], [4.18, 4.977, 10.686], [4.122, 8.399, 10.38], [0.276, 7.023, 7.567], [8.168, 0.042, 10.597], [8.413, 7.189, 15.84], [0.28, 2.971, 9.324], [8.124, 0.929, 5.301], [9.473, 5.936, 11.316], [4.879, 3.206, 16.216], [0.221, 2.506, 23.045], [0.222, 7.761, 23.043], [5.474, 3.66, 23.467], [1.973, 10.578, 19.822], [5.509, 4.111, 17.818], [8.975, 8.911, 23.468], [8.972, 10.346, 21.94], [0.274, 1.263, 19.205], [8.862, 10.562, 19.67], [1.966, 8.909, 23.47], [7.221, 7.763, 23.048], [7.221, 1.257, 21.459], [3.721, 1.257, 21.457], [1.972, 5.095, 21.947], [5.472, 8.91, 23.476], [8.972, 6.469, 23.417], [5.012, 2.846, 19.224], [7.39, 5.45, 17.648], [4.05, 8.312, 18.927], [5.399, 9.472, 18.095], [0.466, 10.451, 14.351], [7.316, 1.374, 19.322], [1.746, 7.396, 18.422], [7.225, 3.983, 21.652], [3.722, 6.508, 21.462], [0.225, 6.5, 21.464], [5.535, 10.686, 19.832], [0.223, 3.974, 21.654], [3.721, 7.759, 23.048], [5.469, 1.219, 23.414], [1.97, 10.344, 21.938], [3.832, 5.32, 17.661], [0.222, 9.224, 21.645], [1.974, 6.467, 23.418], [5.473, 5.1, 21.942], [6.983, 10.778, 17.59], [3.56, 1.472, 19.401], [9.209, 7.677, 19.06], [5.471, 10.348, 21.944], [8.975, 5.098, 21.946], [7.416, 6.673, 19.376], [1.054, 8.79, 15.158], [6.812, 8.093, 18.183], [1.733, 2.923, 13.657], [3.921, 11.036, 17.681], [1.97, 3.656, 23.475], [9.107, 2.549, 19.64], [3.722, 3.982, 21.657], [0.307, 10.408, 17.712], [1.972, 5.309, 19.884], [3.565, 6.442, 19.28], [8.903, 5.248, 19.838], [8.97, 1.216, 23.412], [3.722, 9.231, 21.659], [0.221, 1.25, 21.46], [1.189, 1.723, 15.268], [10.272, 2.578, 17.396], [7.22, 6.509, 21.464], [3.697, 2.793, 13.188], [0.283, 6.428, 19.294], [8.972, 3.658, 23.472], [5.47, 6.468, 23.416], [4.8, 9.106, 16.222], [7.222, 2.513, 23.041], [8.981, 3.942, 18.216], [7.221, 9.231, 21.657], [1.97, 1.214, 23.41], [3.721, 2.509, 23.043], [9.755, 2.491, 15.481], [1.931, 2.494, 18.942], [5.553, 5.628, 19.682], [8.312, 2.955, 12.28], [0.045, 5.211, 17.772], [1.203, 6.54, 14.113], [5.378, 1.036, 15.832], [6.346, 5.737, 15.249], [4.678, 4.536, 14.35], [1.872, 4.362, 14.933], [1.936, 4.01, 17.251], [3.138, 5.879, 12.962], [2.29, 9.288, 17.296], [6.196, 3.113, 12.997], [9.274, 0.615, 15.25], [2.106, 0.665, 13.209], [6.755, 10.269, 14.516], [6.269, 8.036, 14.903], [10.194, 2.902, 13.546], [8.843, 9.259, 17.327]]}, "run_times": ["melt and quench of 2 cells with the learned potential PET-MAD, 64 runs (161 atoms): 1,942 to 5,912 s each on 4 vCPUs (AMD EPYC, Intel Xeon).", "r²SCAN relaxation, 128 runs (161 atoms): 113 to 760 s each on 16 vCPUs (AMD EPYC, Intel Xeon).", "HSE06 single point, 4 runs (161 atoms): 579 to 783 s each on 16 vCPUs (AMD EPYC, Intel Xeon)."]}